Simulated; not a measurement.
{"what": "Modifying a surface, as before an etch: added Br, on bare Si(111), with adatoms and rest atoms (2×2)", "coverage": "2 Br atoms in the cell, which is 1.3 per nm², or 1/6 for each (1×1) cell of the unreconstructed face", "series": "The coverage changes, through 2, 4, 6, 8, 12, 16, 18 and 24 in the cell.", "method": "Plane-wave PAW DFT in our DFT code, with a smooth cutoff centred on 570 eV, a Γ-centred 3×3 mesh, a dipole correction, and Gaussian smearing of 0.02 eV, extrapolated to zero. Slabs and gases were relaxed in r²SCAN+rVV10. RPBE, rev-vdW-DF2 and HSE06 are single points on the r²SCAN+rVV10 structures and lattice, and of those only rev-vdW-DF2 has dispersion. The cell keeps the untreated lattice, so a modified layer can be strained. Energies have no zero-point, thermal or spin–orbit terms, and none is a barrier. Each slab's energy had a search for lower electronic states, spin-polarised ones included (a lighter one in HSE06). Each gas is the lowest of a few shapes, in each functional's own lowest spin, which needn't be the measured ground state.", "starting_surface": "H₁₂Si₇₅, over 153.5 Å². The slab was cut from the bulk crystal, with 3 bilayers, adatoms on T4 sites and an H-capped back. The lowest bilayer and its H are held. The (2×2) pattern is a model of the real face's larger 7×7 reconstruction.", "search": "Basin hopping with short anneals, on the learned potentials PET-MAD-XS and PET-MAD-S (1.6), which have no spin, tried 4,059 structures, with the added atoms on the surface, in its bonds and beneath it. The lowest structures at a neighbouring coverage (after a further search) and with other added elements were also tried here, first on a learned potential. The structure shown was missed by this coverage's own search, and found by a further search from a neighbouring coverage's lowest. The surface's own atoms could move, but none was added or lost. A structure didn't count if a molecule had come off, if two like added atoms had bonded, if one lay among the held atoms, or if it stood over 6 Å above the starting top. DFT calculated 9 of them and relaxed 8, with PET-MAD-S choosing the optimiser's steps. DFT ranked them without spin, apart from the few that had a search for lower states, and then tried 5 of the others again with spin. The lowest in this cell needn't be the real surface's form, nor one that it can reach.", "known_errors": "This kind's check against measurements passed for structures, and missed for energies and levels. In r²SCAN+rVV10, 25 bond lengths of adatoms on metals, Si and Ge were off by a mean 1.3% (0.03 Å), and the commonest site was right in all 30 layers, though for I on Ni(100) the lowest structure was a rebuilt one, and not the measured overlayer. It overbound H, O, Cl and I on metals by a mean 12% of the bond to the free atom (0.41 eV in 14 cases, against a mark of 8%), and by 28% in the four with a halogen. On those 14, rev-vdW-DF2 erred by 12% and RPBE by 5%. They take the lowest calculated coverage, which can be below the measured one. In r²SCAN+rVV10, eight changes of a work function, ionisation energy or electron affinity were off by a mean 38% (0.51 eV, against a mark of 25%), and 11 of 12 measured signs were right. The largest error was 87% (2.6 eV), for O on diamond, where the search found a rebuilt layer that the real surface needn't have. No binding energy was checked on a semiconductor. Against nine measured enthalpies of reactions among main-group gases, the bare electronic energies were off by a mean 2% (0.16 eV) in r²SCAN+rVV10, 8% in RPBE, 5% in rev-vdW-DF2 and 2% in HSE06. Against four of tungsten's fluorides, which also lack spin–orbit coupling, r²SCAN+rVV10 overbound by a mean 7% (0.9 eV). Removal energies haven't been checked against measurements, and aren't etch rates. They can jump by several eV between coverages, with how well the hole heals. Of about 1,600 whose remaining atoms another calculation also reached, a fifth were over 10% lower with the rest in its lowest known form. RPBE's removal energies can be far below the others'. In one test each on Si, TiN and HfO₂, relaxing the slabs in RPBE at its own volume raised them by 1, 5 and 19% (up to 0.65 eV), which closed under a fifth of that difference. A second search, twice as hard and from another seed, ended over 0.05 eV a cell above or below the first in 3 of 78 plain overlayers, and in 33 of 76 rebuilt layers. Those 33 differed by a median 3% of the mean reaction energy (0.04 eV), and four by over 10%. On the same structures and one k-point, VASP differed from our DFT code by a mean 0.7% in both 173 reaction energies (0.01 eV) and 100 removal energies (0.03 eV). Lower structures can still have been missed. A rebuilt layer's shift of levels depends on the structure that its search ended in, which all the methods share. In 76 such layers a second search moved it by a mean 22% (0.24 eV) in r²SCAN+rVV10, and by up to 2 eV, with a change of sign. It moved 78 plain overlayers' shifts by a mean 4%, and seven of those by 0.05 to 0.5 eV.", "lowest_structure_in_r²SCAN+rVV10": "Back bonds broken in the cell: 6. Added atoms that lie beneath a neighbour: 0. Atoms other than H, N, O, S and halogens that lie over 1.2 Å from the starting places that they best match: 2 Si (up to 3.8 Å). New bonds among the surface's own atoms: 6 Si–Si.", "reaction_energies_eV (negative is downhill)": [{"reaction": "1/2 Br₂(g) → Br(surface)", "mean_from_the_starting_surface": {"r²SCAN+rVV10": -2.57, "RPBE": -2.04, "rev-vdW-DF2": -2.31, "HSE06": -2.41}, "methods_on_its_sign": "they agree"}, {"reaction": "Br(g) → Br(surface)", "mean_from_the_starting_surface": {"r²SCAN+rVV10": -3.74, "RPBE": -3.15, "rev-vdW-DF2": -3.55, "HSE06": -3.55}, "methods_on_its_sign": "they agree"}, {"reaction": "HBr(g) → Br(surface) + 1/2 H₂(g)", "mean_from_the_starting_surface": {"r²SCAN+rVV10": -2.04, "RPBE": -1.56, "rev-vdW-DF2": -1.87, "HSE06": -1.87}, "methods_on_its_sign": "they agree"}], "taking_off_an_atom": {"about": "The energy to take one atom of the surface into the gas, alone or with ligands from within 5 Å. PET-MAD-S ranked up to 12 unlike atoms that have enough within that reach, mostly with only their own and the nearest others, and DFT relaxed what the easiest of those left behind. That had no further search, so each value is an upper bound on its reaction's energy in this cell. A lone atom was taken from a modified site. Bonds and moves are net changes, since a like atom can drop into the hole. Only these products were tried.", "from_this_surface": [{"leaves_as": "SiBr(g)", "its_unpaired_electrons_in_r²SCAN+rVV10": 1, "energy_eV": {"r²SCAN+rVV10": 4.88, "RPBE": 4.38, "rev-vdW-DF2": 5.05, "HSE06": 4.59}, "methods_on_the_sign": "they agree", "bonds_cut": {"Si–Si": 4, "Si–Br": 1}, "its_ligands": "It had none of its 1 ligand, and took 1 from other atoms.", "atoms_tried": 8, "largest_move_of_the_rest_Å": 0.49}, {"leaves_as": "SiBr₂(g)", "its_unpaired_electrons_in_r²SCAN+rVV10": 0, "energy_eV": {"r²SCAN+rVV10": 4.71, "RPBE": 4.0, "rev-vdW-DF2": 4.85, "HSE06": 4.34}, "methods_on_the_sign": "they agree", "bonds_cut": {"Si–Si": 4, "Si–Br": 2}, "its_ligands": "It had none of its 2 ligands, and took 2 from other atoms.", "atoms_tried": 4, "largest_move_of_the_rest_Å": 0.5}], "from_the_starting_surface": [{"leaves_as": "Si(g)", "its_unpaired_electrons_in_r²SCAN+rVV10": 2, "energy_eV": {"r²SCAN+rVV10": 5.23, "RPBE": 4.85, "rev-vdW-DF2": 5.2, "HSE06": 5.11}, "methods_on_the_sign": "they agree", "bonds_cut": {"Si–Si": 4}, "atoms_tried": 5, "largest_move_of_the_rest_Å": 0.53}]}, "the_modified_layer": {"about": "All in r²SCAN+rVV10, as means over each group. For the surface's own atoms, two numbers are the values before and after the modification. Bonds are judged by distance. A back bond joins two of the starting surface's atoms, other than H and terminal groups, and counts as broken once it's 25% longer or another atom has gone into it. ICOHP (more negative for a stronger covalent bond, and not a bond energy) and the bond order ICOBI come from our DFT code's own, still provisional projection, and compare only between bonds of the same elements. Bader's charges are left out where their basins are in doubt. Löwdin's depend on the projection, and show only trends.", "added_atoms": [{"atoms": "2 Br, bonded to 1 Si", "height_over_those_Å": 2.25, "Bader_charge_e": -0.69, "Löwdin_charge_e": -0.19, "Br–Si": {"length_Å": 2.255, "ICOHP_eV": -5.98, "ICOBI": 0.89}}], "lowest_and_highest_added_atom_over_the_starting_top_Å": [1.1, 1.1], "mean_distance_to_the_nearest_like_added_atom_Å": {"Br": 4.02}, "the_surface's_atoms": [{"atoms": "2 Si, bonded to 1 Br of the added atoms", "rise_Å": 0.13, "Bader_charge_e": [-0.13, 0.52], "change_of_Löwdin_charge_e": 0.24, "back_bonds_an_atom": {"before": 4.0, "kept": 3.0, "broken": 1.0}, "kept_back_bonds": {"to": "Si", "length_Å": [2.398, 2.371], "ICOHP_eV": [-5.02, -5.41], "ICOBI": [0.873, 0.901]}}], "broken_back_bonds_in_the_cell": 6, "the_cell's_net_and_summed_absolute_moments_μB": {"after": [-0.0, 1.5]}}, "levels_eV": {"about": "The edges are the highest filled and lowest empty levels on the mesh, from the vacuum over the top face. The whole slab's are often states of its untreated back, so the upper half's take only levels with a third or more of their weight above about the starting slab's middle, and can jump by 1 eV or more as a level crosses that share. They are a thin slab's, which may be surface states, and aren't the bulk's ionisation energy or electron affinity.", "edges": {"r²SCAN+rVV10": {"before": {"whole_slab": [-5.07, -4.35], "upper_half": [-5.07, -4.35]}, "after": {"whole_slab": [-4.87, -4.58], "upper_half": [-4.86, -4.58]}}, "HSE06": {"before": {"whole_slab": [-5.21, -4.15], "upper_half": [-5.21, -4.15]}, "after": {"whole_slab": [-5.0, -4.45], "upper_half": [-5.0, -4.45]}}}, "rise_of_the_vacuum_level_over_the_held_atoms'_potential": {"r²SCAN+rVV10": 0.14, "RPBE": 0.15, "rev-vdW-DF2": 0.15, "HSE06": 0.19}}, "other_structures": {"others_that_r²SCAN+rVV10_relaxed_to_within_0.01_to_0.2_eV_a_cell": 0, "some_with_other_sites_or_bonds (which needn't be the next lowest)": [{"r²SCAN+rVV10_energy_above_this_one_eV_a_cell": 0.28, "added_atoms": "2 Br bonded to 1 Si. Broken bonds of the surface's own: 0."}, {"r²SCAN+rVV10_energy_above_this_one_eV_a_cell": 0.6, "added_atoms": "2 Br bonded to 1 Si. Broken bonds of the surface's own: 3. New ones: 3."}]}, "structure": {"about": "Relaxed in r²SCAN+rVV10, in Cartesian Å, and without its 60 deepest atoms.", "cell": [[13.315, 0.0, 0.0], [-6.657, 11.531, 0.0], [0.0, 0.0, 29.0]], "added": ["Br -1.08 9.52 12.83", "Br 5.58 2.01 12.83"], "others": ["Si 7.78 5.80 11.97", "Si 1.13 5.73 11.97", "Si 11.10 0.00 11.77", "Si 2.23 0.00 11.01", "Si -1.13 9.62 10.57", "Si 5.53 1.91 10.57", "Si 2.14 7.48 10.54", "Si 8.80 4.05 10.54", "Si -0.89 5.74 10.54", "Si 5.77 5.79 10.54", "Si 2.13 3.96 10.54", "Si 8.79 7.57 10.54", "Si 9.01 0.00 10.50", "Si 12.13 1.79 10.46", "Si 5.47 9.74 10.46", "Si 1.14 1.83 9.94", "Si -5.52 9.70 9.94", "Si 4.44 7.67 9.94", "Si -2.22 3.86 9.94", "Si -2.21 7.62 9.89", "Si 4.45 3.91 9.89", "Si 1.14 9.54 9.89", "Si 7.80 1.99 9.89", "Si 4.32 0.00 9.87", "Si 1.13 5.73 9.37", "Si 7.79 5.81 9.37", "Si 11.07 0.00 9.34"]}, "run_times": ["r²SCAN+rVV10 relaxation of the starting surface in our DFT code, with other functionals' single points (87 atoms): 509 s on 16 vCPUs (AMD EPYC).", "r²SCAN+rVV10 relaxations of a gas in our DFT code, with other functionals' single points, 7 runs (1 to 3 atoms): 29 to 625 s each on 8 vCPUs (AMD EPYC).", "r²SCAN+rVV10 relaxations with the treatment undone, in our DFT code (87 atoms): 248 s on 16 vCPUs (AMD EPYC 9755).", "r²SCAN+rVV10 relaxations of the surfaces that products leave behind, in our DFT code, with other functionals' single points, 3 runs (86 to 87 atoms): 1,273 to 19,707 s each on 16 vCPUs (AMD EPYC, AMD EPYC 9755).", "HSE06 single points in our DFT code, from r²SCAN+rVV10's states, 3 runs (87 to 89 atoms): 42 to 101 s each on one H100.", "basin hopping on the learned potentials PET-MAD-XS and PET-MAD-S (1.6), 3 runs (89 atoms): 684 to 771 s each on 16 vCPUs (AMD EPYC).", "r²SCAN+rVV10 relaxations of a coverage's candidates in our DFT code, with other functionals' single points, 3 runs (89 atoms): 3,051 to 7,031 s each on 16 vCPUs (AMD EPYC 9755, Intel Xeon, Intel Xeon 6975P-C).", "relaxations with a learned potential, and not DFT, 3 runs (89 atoms): 1 s each on one shared H100."]}